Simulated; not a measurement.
{"formula": "Pu3Br3F5", "space_group": "P-62m", "property": "relaxed structure and formation energy", "method": {"name": "r²SCAN+rVV10", "program": "dft", "known_error": "On compounds of Pa to Cm in our tests, with or without rVV10, it missed over 50 measured formation enthalpies by 0.07 to 0.08 eV per atom and 147 volumes by 2.2% on average."}, "notes": ["A learned potential took the relaxation's first steps, and DFT finished it. No distortion of lower symmetry was looked for, except any that an order of spins or orbitals brings, so the crystal may be unstable against one.", "The values with spin–orbit coupling rest on a further run, with no atom moved and the spins started along c. All the others leave it out. With Pa to Cm we haven't tested the coupling's effect on the formation energy against measurement, and it can differ much between functionals and between programs.", "The hull is built from a list of measured and predicted phases of these elements, in the same method. Most of those were relaxed by a learned potential and then loosely by DFT, which in a few left the potential's cell as it was.", "In our tests the cohesive energies of Th to Cm missed by up to 1 eV per atom.", "The density takes Pu's mass number as 244.", "The states at the Fermi level are averaged over about 0.1 eV.", "A label such as F1 counts that element's sites, in the structure's order.", "The formation energy is relative to distorted δ-Pu (not its usual form, antiferromagnetic in r²SCAN+rVV10, unlike the real metal), solid Br₂ and F₂ molecules.", "Our list of phases has no other structure of this formula, so none was compared.", "A partly filled 5f shell has several states in r²SCAN, and a calculation can end in one that is up to 0.1 eV per atom above the lowest, with another gap and another ranking of the magnetic orders. In our tests, r²SCAN's volumes for metals with moments on plutonium ran from 6% too small to 10% too large.", "The moments on plutonium are the spins alone, without the orbital moment, which opposes the spin and is usually as large or larger. The real moments on plutonium, and their order, may be quite different, and in many such metals they vanish. With five 5f electrons plutonium's real moment is about 1 μB at most, and with six it is zero, so a larger spin here doesn't mean a larger real moment.", "Plutonium has no stable isotope, so this crystal is radioactive.", "DFT can miss strong correlation in the 5f bands of plutonium, so the real states at the Fermi level may be quite different.", "Without a U, r²SCAN+rVV10 can turn an insulating oxide or halide with moments into a metal.", "r²SCAN+rVV10 can give a metal moments that are too large, or that the real one lacks, and can choose the wrong order."], "caution": "Some of these results are doubtful; see the notes after them.", "values": {"formation_energy_eV_per_atom": -3.192, "energy_above_hull_meV_per_atom": 116, "cohesive_energy_eV_per_atom": 5.01, "band_gap_eV": 0.0, "states_at_fermi_level_per_eV_per_atom": 0.84, "unenhanced_sommerfeld_coefficient_mJ_per_K2_per_mol_of_atoms": 1.98, "density_g_per_cm3": 6.62, "volume_Å3_per_atom": 24.31, "magnetic_order": "ferromagnetic", "kind_of_order_is_decided_in_this_method": false, "net_moment_μB_per_formula_unit": 16.0, "formation_energy_with_spin_orbit_eV_per_atom": -3.138, "band_gap_with_spin_orbit_eV": 0.0, "states_at_fermi_level_with_spin_orbit_per_eV_per_atom": 0.84, "dimensions_of_bonding": 3, "is_polar": false, "nearest_neighbours_Å": {"Pu–F": 2.37, "Pu–Br": 2.89}, "neighbours": {"Pu": "5 F (2 at 2.37, 2 at 2.39 and 1 at 2.62 Å) and 2 Br at 2.89 Å [distorted PuF₅Br₂ pentagonal bipyramid]", "Br": "2 Pu at 2.89 Å (171° apart)", "F1": "3 Pu at 2.37 Å", "F2": "3 Pu (2 at 2.39 and 1 at 2.62 Å)"}, "lowest_mixture_of_other_formulas": [{"formula": "PuF3", "space_group": "P-3c1", "share_of_atoms": 0.364, "formation_energy_eV_per_atom": -4.221, "structure_is_by_analogy": true}, {"formula": "Pu2Br5", "space_group": "P2_1/m", "share_of_atoms": 0.318, "formation_energy_eV_per_atom": -1.935, "structure_is_by_analogy": true}, {"formula": "Pu2BrF4", "space_group": "R-3m", "share_of_atoms": 0.318, "formation_energy_eV_per_atom": -3.637, "structure_is_from": "Alexandria"}], "energy_above_that_mixture_meV_per_atom": 116}, "structure": {"cell": {"a": 7.319, "c": 5.765}, "sites": [["Pu", "3f", 0.3547, 0, 0], ["Br", "3g", 0.3235, 0, 0.5], ["F", "2c", "1/3", "2/3", 0], ["F", "3f", 0.7123, 0, 0]], "relaxed_in": "r²SCAN+rVV10", "before_relaxation": {"source": "a calculated one from the Alexandria database", "space_group": "P-62m", "cell": {"a": 7.42, "c": 5.779}, "sites": [["Pu", "3f", 0.3548, 0, 0], ["Br", "3g", 0.3365, 0, 0.5], ["F", "2c", "1/3", "2/3", 0], ["F", "3f", 0.7239, 0, 0]]}}, "notes_on_the_results": {"notes": ["Through its 2 Br and 5 F, Pu shares edges with 4 Pu, and corners with 4 Pu.", "The magnetic order is undecided, since the lowest states are too close to rank with confidence."]}, "run_times": {"relaxation_and_ground_state": ["The learned potential PET-OMat, first guess at the structure, which DFT may not use (11 atoms): 13 s on 4 vCPUs (Intel Xeon).", "r²SCAN+rVV10 single point, 5 runs (11 atoms, spin-polarised): from 62 s (36 k-points) to 2.1 min (128 k-points, light settings) on 4 vCPUs (Intel Xeon), summing to 7.8 min.", "r²SCAN+rVV10 single point, 14 runs (spin-polarised): from 19 s (22 atoms, 48 k-points, light settings) to 5.4 min (22 atoms, 216 k-points) on 16 vCPUs (Intel Xeon), summing to 31 min.", "r²SCAN+rVV10 relaxation (11 atoms, 175 k-points, spin-polarised, 6 steps): 2.1 min on 16 vCPUs (Intel Xeon).", "r²SCAN+rVV10 single point with band energies, 2 runs (11 atoms, 432 k-points, spin-polarised): 89 s (bands at 3 k-points) and 1.9 min (bands at 96 k-points) on 16 vCPUs (Intel Xeon).", "r²SCAN+rVV10 single point with density of states (11 atoms, 80 k-points, 640-point k-mesh for the density of states, spin-polarised): 45 s on 16 vCPUs (Intel Xeon).", "r²SCAN+rVV10+SOC single point with density of states (11 atoms, 80 k-points, 640-point k-mesh for the density of states): 5.8 min on 16 vCPUs (Intel Xeon).", "Together these used 12 vCPU-hours."]}}